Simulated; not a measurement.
{"conductor": "Os (hcp)", "boundary": "(10-15)[1-210] symmetric tilt boundary", "disorientation_deg": 40, "series": ["The resistance of grain boundaries in Os (hcp): symmetric tilt about [1-210]", "The resistance of the (10-15)[1-210] symmetric tilt boundary in hcp conductors"], "method": "Landauer transmission at zero bias between two semi-infinite perfect crystals, from plane-wave PAW DFT in our DFT code, in r²SCAN, PBEsol, LAK (the meta-GGA of Lebeda, Aschebrock and Kümmel) and PBEsol+SOC (with spin–orbit coupling), all on one structure. The junction's potential comes from a slab of 118 atoms, with about 15 Å or more of each crystal, k-points that span 38 Å or more, a Gaussian smearing of 0.1 eV and no search for lower electronic states. Each crystal's potential comes from a bulk run of its own. The plane waves fade out smoothly around 540 eV in r²SCAN, 330 eV in PBEsol, 570 eV in LAK and 330 eV in PBEsol+SOC. The conductance per area, G, is averaged over the electrons' energies at 300 K, with the atoms at rest, and is summed over 366 inequivalent k-points in r²SCAN, which the program refined. With G₁ and G₂ the perfect crystals' ballistic conductances, the specific resistance is 1/G − (1/G₁ + 1/G₂)/2, a formula that takes the arriving electrons' directions to be randomised. 1 fΩ m² is 10⁻¹⁵ Ω m². In r²SCAN, PBEsol, LAK and PBEsol+SOC we left out the program's second self-consistent run, at 300 K and on refined k-points.", "structure_found_by": "The clean boundary is flat, ordered and at 0 K. 1,023 trials on interatomic potentials, ranked by the learned potential PET-MAD, proposed its forms. r²SCAN relaxed the best in a periodic bicrystal, whose boundaries are about 12 Å apart, and this is the lowest that ended soundly, or the simplest that ties with it. It was then set between two perfect crystals at r²SCAN's lattice, which were held at the offset of that bicrystal's grains, and r²SCAN relaxed the 19 Å between them again, in a slab with about 7 Å or more of each.", "tests": "On 15 ordered grain boundaries in 11 conductors, 25 Å of each crystal in the slab changed the resistance by at most 0.5%. Relaxing a region about 10 Å thicker around each of those boundaries changed its resistance by at most 2%. As a second code, SIESTA with TBtrans repeated 200 of our smaller ordered boundaries in PBEsol, on the same structures and by the same formula. Of those, 95 had a guest, and 183 were drawn at random. It gave no result on 2 more. Our DFT code's whole resistance differed from SIESTA's by a median 1.3%, and by at most 20%.", "lab_check": "This method missed its lab check. As a share of what measured polycrystals show for each boundary crossed, which is itself uncertain by up to twofold, the median resistance of clean coincidence boundaries was about 90% in Al, 20% in Cu and 20% in Ni. Against less certain measurements it was about 50% in Au and 80% in Mo. Aluminium's coherent twin resisted 9 times as much as in its one measurement, in each of two programs. Earlier studies by this method missed too, as real boundaries in bulk metals resisted more than the calculated ones.", "doubts": ["Some of these results are doubtful; see the notes after them."], "results": {"r²SCAN": {"specific_resistance_fOhm_m2": 0.933, "conductance_per_fOhm_m2": 0.6219, "perfect_crystal's_ballistic_conductance_per_fOhm_m2": 1.48, "percent_of_channels_reflected": 58.0, "program's_estimate_of_the_k_sum's_error_in_the_conductance_percent": 0.8}, "PBEsol": {"specific_resistance_fOhm_m2": 0.919, "conductance_per_fOhm_m2": 0.6284, "perfect_crystal's_ballistic_conductance_per_fOhm_m2": 1.49, "percent_of_channels_reflected": 57.7, "program's_estimate_of_the_k_sum's_error_in_the_conductance_percent": 0.7}, "LAK": {"specific_resistance_fOhm_m2": 0.996, "conductance_per_fOhm_m2": 0.5937, "perfect_crystal's_ballistic_conductance_per_fOhm_m2": 1.45, "percent_of_channels_reflected": 59.1, "program's_estimate_of_the_k_sum's_error_in_the_conductance_percent": 0.6}, "PBEsol+SOC": {"specific_resistance_fOhm_m2": 0.965, "conductance_per_fOhm_m2": 0.5997, "perfect_crystal's_ballistic_conductance_per_fOhm_m2": 1.42, "percent_of_channels_reflected": 57.9, "program's_estimate_of_the_k_sum's_error_in_the_conductance_percent": 0.9}}, "range_across_methods_as_percent_of_their_mean": 8.1, "resistivity_that_one_such_boundary_across_a_line_every_10_nm_would_add_uOhm_cm": {"r²SCAN": 9.33, "PBEsol": 9.19, "LAK": 9.96, "PBEsol+SOC": 9.65}, "copper_calculated_likewise": {"boundary": "Σ5 (210)[001] symmetric tilt boundary", "specific_resistance_fOhm_m2": {"r²SCAN": 0.142, "PBEsol": 0.14, "LAK": 0.146}, "this_boundary's_over_that": {"r²SCAN": 6.6, "PBEsol": 6.6, "LAK": 6.8}}, "the_boundary": {"about": "In r²SCAN, for the clean boundary in the periodic bicrystal. A bond joins atoms within 3.28 Å. An atom is disturbed if its neighbours lie, as a root mean square, over a tenth of the shortest bond from their places in either grain.", "lattice_constants_A": [2.738, 2.738, 4.318], "energy_J_m2": 2.269, "excess_volume_A3_per_A2": 0.29, "repeat's_area_A2": 34.5, "the_boundary's_plane_is": "no mirror or glide plane", "disturbed_atoms_per_nm2": 34.7, "net_bonds_missing_per_nm2": 14.5, "shortest_distances_A": {"bicrystal": {"Os–Os": 2.45}, "bulk": {"Os–Os": 2.68}}}, "its_electrons": {"method": "r²SCAN", "percent_reflected_at_0.15_eV_below_the_Fermi_level_at_it_and_0.15_eV_above": [58, 58, 58], "least_and_most_Bader_charge_e": {"between_the_crystals": {"Os": [-0.06, 0.03]}, "in_the_lower_crystal": {"Os": 0.0}}}, "structure": {"repeat_in_the_plane_A": [[2.738, 0.0, 0.0], [1.369, 12.6176, 0.0]], "lower_crystal": {"fills_the_heights_below_A": 2.787, "vectors_A": [[-2.738, 0.0, 0.0], [1.369, -12.6176, 0.0], [-1.369, 2.2281, 0.8114]], "atoms_A": [["Os", 1.369, 6.417, 8.128], ["Os", 2.738, 7.898, 6.37]]}, "atoms_between_A": [["Os", 1.369, 11.6, 3.119], ["Os", 2.738, 5.656, 3.272], ["Os", 1.369, 1.217, 3.936], ["Os", 1.369, 7.884, 4.071], ["Os", 2.738, 3.434, 4.755], ["Os", 2.738, 10.105, 4.879], ["Os", 1.369, 5.662, 5.575], ["Os", 1.369, 12.35, 5.673], ["Os", 2.738, 7.864, 6.374], ["Os", 1.369, 1.964, 6.511], ["Os", 1.369, 10.129, 7.163], ["Os", 2.738, 4.174, 7.339], ["Os", 2.738, 12.364, 7.952], ["Os", 1.369, 6.399, 8.193], ["Os", 2.738, 1.956, 8.861], ["Os", 2.738, 8.648, 8.894], ["Os", 1.369, 4.168, 9.607], ["Os", 1.369, 10.931, 9.682], ["Os", 1.369, 0.459, 10.566], ["Os", 2.738, 6.439, 10.554], ["Os", 1.369, 8.766, 11.104], ["Os", 2.738, 2.594, 11.435], ["Os", 2.738, 10.815, 11.996], ["Os", 1.369, 4.794, 12.121], ["Os", 1.369, 7.462, 13.158], ["Os", 1.369, 0.997, 13.258], ["Os", 1.369, 11.487, 14.11], ["Os", 2.738, 5.444, 14.181], ["Os", 1.369, 3.252, 14.731], ["Os", 2.738, 9.144, 14.765], ["Os", 2.738, 1.04, 15.532], ["Os", 1.369, 6.987, 15.802], ["Os", 2.738, 11.386, 16.394], ["Os", 2.738, 4.677, 16.583], ["Os", 1.369, 9.199, 17.155], ["Os", 1.369, 2.49, 17.341], ["Os", 2.738, 6.934, 18.036], ["Os", 2.738, 0.254, 18.125], ["Os", 1.369, 4.713, 18.871], ["Os", 2.738, 10.641, 18.945], ["Os", 2.738, 2.473, 19.634], ["Os", 1.369, 8.433, 19.767], ["Os", 1.369, 0.252, 20.437], ["Os", 2.738, 6.198, 20.598], ["Os", 1.369, 10.649, 21.257], ["Os", 1.369, 3.964, 21.411]], "upper_crystal": {"fills_the_heights_above_A": 21.737, "vectors_A": [[2.738, 0.0, 0.0], [-1.369, 12.6176, 0.0], [1.369, -2.2281, 0.8114]], "atoms_A": [["Os", 2.738, 6.201, 20.587], ["Os", 1.369, 4.719, 18.829]]}}, "notes_on_the_results": {"doubts": ["In the transmission's longer slab r²SCAN leaves a force of 0.16 eV/Å on a relaxed atom."]}, "run_times": ["r²SCAN relaxation between two leads, in our DFT code (82 atoms): 249 s on 32 vCPUs (Intel Xeon).", "r²SCAN transmission in our DFT code (118 atoms): 1,219 s on 32 vCPUs (AMD EPYC).", "PBEsol transmission in our DFT code (118 atoms): 1,164 s on 32 vCPUs (AMD EPYC).", "LAK transmission in our DFT code (118 atoms): 1,467 s on 32 vCPUs (Intel Xeon).", "PBEsol+SOC transmission in our DFT code (118 atoms): 377 s on one H100."]}